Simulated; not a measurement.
{"property": "capture of carriers at a defect's level", "host": "wurtzite AlN", "formula": "AlN", "space_group": "P6_3mc", "defect": "Be on a site of Al next to Ca on a site of Al", "symbol": "Be_Al–Ca_Al", "level": "(+1/0)", "method": "Every value is calculated by DFT, and not measured, in our plane-wave PAW DFT code. Each is under its method's name: the screened hybrid HSE06; DD-r²SCAN, which is r²SCAN with a share of 1/ε∞ = 0.236 of unscreened exact exchange; the middle-range hybrid HISS; or plain r²SCAN, whose gap is too narrow. The cell has 160 sites, on r²SCAN's lattice, with one mean-value k-point and smooth cutoffs centred on 480 eV (HSE06 and HISS) and 510 eV (DD-r²SCAN and r²SCAN). Each charge's start came from a search of many sites, shapes and spins in r²SCAN and HSE06, on an earlier build. HSE06 relaxed those starts. To find two states that a downhill path joins, one charge's structure is then given the other charge and relaxed. Each method relaxed both states at those spins, and followed each along the line through the minima, with closed shells kept unpolarised. Lower electronic states were searched for at both minima's structures, and not at the other points. The points take a looser SCF tolerance than the default, which moved a test's energy by under 0.2 meV. Where the carrier leaves its orbital on the defect, the difference of the two curves is extended as a straight line. Levels have Kumagai and Oba's correction (Phys. Rev. B 89, 195205), and count from that method's own band edges. The ions beyond the cell are added, as a second vibration that a point charge displaces, to the relaxation energies, Huang–Rhys factors, light, barriers and cross-sections. Cross-sections follow Alkauskas, Yan and Van de Walle (Phys. Rev. B 90, 075202), on each method's anharmonic curves. All take HSE06's electron–phonon coupling with the bands within 26 meV of the edge, uncorrected for the cell's charge, and a point charge's Sommerfeld factor at HSE06's harmonic mean mass. That analysis is by our own code. There is no spin–orbit coupling, dispersion term, vibrational entropy or narrowing of the gap by vibrations.", "lab_check": {"result": "This kind missed most of the marks that were set before it was compared with measurements. Only its levels passed. The figures are HSE06's, mostly for Si, Ge and GaN, and no gate oxide or silicon nitride was checked.", "levels": "Passed in HSE06 and DD-r²SCAN, and missed in the other two. 55 of 57 were found, and missed by 0.13 eV on average (10% of the gap), and by up to 0.67. DD-r²SCAN's missed by 0.13, HISS's by 0.18 and r²SCAN's by 0.28. Differences within a host missed by 0.14 eV, which is 90% of their mean size, though those over 0.2 eV had the right sign in 93% of pairs. The only three in oxides (Ga₂O₃ and ZnO) were all about 0.4 eV too shallow (34 to 71% of their depth). HSE06's gaps of GaN and AlN are 8% too narrow, and the other hybrids' 5 to 16% too wide. Oxides' gaps may be further off.", "relaxation_energies": "Missed. 20 were too large by 0.17 eV on average (53% of the measured mean), as an offset and not a factor, and the other hybrids' were larger still. In GaN about 0.07 eV of that comes from how the measured ones are defined. Changes within a host were good to 28%, and those over 0.1 eV had the right sign in 96% of pairs. Ten phonon energies were 37% too low, largely as they leave out the ions beyond the cell.", "light": "Missed. All 16 energies were too low, by 0.45 eV on average (17%; DD-r²SCAN's missed by 12% and HISS's by 11%) and by up to 1.3 in ZnO, though changes over 0.2 eV within a host all had the right sign. Ten widths in GaN were within 11% on average, but their order was unreliable.", "cross_sections": "Missed badly. 30 of 44 got a value. The 16 that release under three times their relaxation energy were off by a median factor of 10, and by up to 10⁵. The other 14 were off by a median factor of about 6,000, and by up to 10¹⁰ or more, nearly all too low, as were all 7 at attractive centres.", "barriers": "Missed. The cross-sections' own had a value for only 11, which missed by 0.02 eV on average, or as much as their size. Of the 16 classical barriers on the curves, 8 were under 0.1 eV, and the rest were 0.12 to 2.3 eV. So a high barrier or a small cross-section here doesn't show that the real capture is slow."}, "known_error": "A random sample, of 69 levels of 25 defects, was repeated in HSE06 in a cell about twice as large, at one k-point. In gaps over 2 eV the levels moved by 0.3% of the gap on average, the relaxation energies by 1.5% of their mean and the barriers by 5% of theirs. In narrower gaps those were 1.3%, 7% and 27%, the last mostly in a few cases. Cross-sections typically moved under twofold, but at worst by over 10⁵ (in Ge). By the later, fuller set of those repeats, about one in nine distances between the minima, and one in seven Huang–Rhys factors, moved by 10% or more. Searching 26 crossings in all coordinates changed their barriers by about 20% of their mean, and lowered 5 by over 0.1 eV. In a small cell, VASP's HSE06 repeated 172 sums of the two relaxation energies to 0.3% of their mean in the wider gaps, and to 0.5% in the narrower. In one more it ended in another electronic state, and was 55% higher. A barrier that rests on an extended curve is rough. Searching 61 defects again, with three times the random moves, found a lower state at 7 of their 183 stable charges (4%).", "definitions": "Q is the mass-weighted distance along the straight line from the higher charge's minimum (x = 0) to the lower's (x = 1). A charge's relaxation energy is its energy at the other's structure above its own minimum. Its phonon energy is from the cell's curvature along Q about that minimum, and its Huang–Rhys factor counts the phonons in its relaxation. A barrier on the curves is the least classical energy at which the two states meet, with the carrier at its band's edge. Tunnelling or a crossing off the line can make a real activation energy far lower, and a repulsive centre's field adds to it. Marcus's is (released − λ)²/4λ, for the mean relaxation energy λ, where the two are within twofold. A capture is inverted if it releases more than the final charge's relaxation energy. Light's energies are vertical ones, between the level and that band's edge. They're given where they lie in the gap and both charges keep the carrier on the defect, and don't show that it glows. A width is at half height, for a Gaussian. It takes one vibration along the line for all those in the cell, and so is narrower than they would give wherever soft and stiff ones both take part. A cross-section is for direct capture by many phonons alone, into one final structure, and is the coefficient over √(3kT/m), with the density-of-states mass. It leaves out capture through excited or hydrogen-like states, other vibrations, Auger capture and light, so a real one can be far larger. The carrier is taken to be in its band, though many oxides trap holes by themselves. A host's atom between the sites, with an empty site beside it, has sometimes just swung aside by about 1 Å, with its bonds whole. A small v is a vacancy.", "notes_with_values_in_HSE06_unless_they_name_another_method": ["Some of these results are doubtful; see the notes after them."], "band_gap_eV": {"HSE06": 5.59, "DD-r²SCAN": 6.65, "HISS": 6.62, "r²SCAN": 4.91}, "level_above_valence_band_eV": {"HSE06": 0.74, "DD-r²SCAN": 1.21, "HISS": 1.18, "r²SCAN": 0.17}, "distance_between_the_minima_u½Å": {"HSE06": 1.73, "DD-r²SCAN": 1.74, "HISS": 1.66, "r²SCAN": 1.83}, "longest_move_of_an_atom_Å": {"HSE06": 0.22, "DD-r²SCAN": 0.22, "HISS": 0.2, "r²SCAN": 0.25}, "part_of_each_relaxation_energy_from_ions_beyond_the_cell_eV": 0.2, "states": [{"charge": 1, "net_spin_μB": 1, "structure_in_HSE06": "One Be lies 0.37 Å from a 4-fold site of Al, with 4 N at 1.65 to 1.93 Å. One Ca lies 0.35 Å from a 4-fold site of Al, with 5 N at 2.19 to 2.87 Å. Those two atoms are 2.95 Å apart. Of the host's other atoms, these have drawn together: N–N from 3.11 to 1.40 Å. Of the host's other atoms, these have drawn apart: Al–N from 1.89 to 3.12 Å.", "relaxation_is_a_rough_one_from_an_extended_curve_in": "r²SCAN", "relaxation_energy_eV": {"HSE06": 0.86, "DD-r²SCAN": 0.93, "HISS": 1.15, "r²SCAN": 0.54}, "phonon_energy_meV": {"HSE06": 59, "DD-r²SCAN": 63, "HISS": 66, "r²SCAN": 52}, "Huang_Rhys_factor": {"HSE06": 13.0, "DD-r²SCAN": 13.0, "HISS": 16.0, "r²SCAN": 8.4}}, {"charge": 0, "net_spin_μB": 0, "structure_in_HSE06": "One Be lies on a 4-fold site of Al, with 4 N at 1.72 to 1.75 Å. One Ca lies 0.35 Å from a 4-fold site of Al, with 5 N at 2.19 to 2.87 Å. Those two atoms are 2.89 Å apart. Of the host's other atoms, these have drawn together: N–N from 3.11 to 1.61 Å. Of the host's other atoms, these have drawn apart: Al–N from 1.89 to 2.73 Å.", "relaxation_energy_eV": {"HSE06": 1.26, "DD-r²SCAN": 1.35, "HISS": 1.39, "r²SCAN": 1.16}, "phonon_energy_meV": {"HSE06": 53, "DD-r²SCAN": 55, "HISS": 59, "r²SCAN": 46}, "Huang_Rhys_factor": {"HSE06": 22.0, "DD-r²SCAN": 23.0, "HISS": 22.0, "r²SCAN": 23.0}}], "electron_capture": {"reaction": "Be_Al–Ca_Al(+1) + e⁻ → Be_Al–Ca_Al(0)", "centre": "attractive", "energy_released_eV": {"HSE06": 4.85, "DD-r²SCAN": 5.44, "HISS": 5.44, "r²SCAN": 4.74}, "barrier_on_the_curves_eV": {"HSE06": "over 2.5", "DD-r²SCAN": "over 2.5", "HISS": "over 2.5", "r²SCAN": "over 2.5"}, "Marcus's_barrier_eV": {"HSE06": "over 2.5", "DD-r²SCAN": "over 2.5", "HISS": "over 2.5"}, "emitted_light_eV": {"HSE06": 3.59, "DD-r²SCAN": 4.09, "HISS": 4.05, "r²SCAN": 3.58}, "its_width_at_0_K_eV": {"HSE06": 0.67, "DD-r²SCAN": 0.7, "HISS": 0.72, "r²SCAN": 0.64}, "absorbed_light_that_frees_the_carrier_eV": {"DD-r²SCAN": 6.37, "HISS": 6.59}, "doubts_on_the_cross_section": "In HSE06 the capture releases over three times its relaxation energy, where one vibration gives far too little, and other routes usually take over. The coupling along the line is very weak, as it is where symmetry forbids it, so other vibrations, or a band just past the edge, may carry the capture. An attractive centre often captures much faster through its hydrogen-like states.", "direct_multiphonon_cross_section_at_300_K_cm²": {"HSE06": "under 1e-24", "DD-r²SCAN": "under 1e-24", "HISS": "under 1e-24", "r²SCAN": "under 1e-24"}, "in_HSE06": {"coupling_eV_per_u½Å": 0.0033, "coupling_taken_at": "Be_Al–Ca_Al(+1)", "Sommerfeld_factor_at_300_K": 11.0}}, "hole_capture": {"reaction": "Be_Al–Ca_Al(0) + h⁺ → Be_Al–Ca_Al(+1)", "centre": "neutral", "energy_released_eV": {"HSE06": 0.74, "DD-r²SCAN": 1.21, "HISS": 1.18, "r²SCAN": 0.17}, "barrier_rests_on_an_extended_curve_in": "HSE06, DD-r²SCAN, HISS and r²SCAN", "barrier_on_the_curves_eV": {"HSE06": 0.04, "DD-r²SCAN": 0.0, "HISS": 0.01}, "Marcus's_barrier_eV": {"HSE06": 0.02, "DD-r²SCAN": 0.0, "HISS": 0.0}, "emitted_light_eV": {"DD-r²SCAN": 0.28}, "absorbed_light_that_frees_the_carrier_eV": {"HSE06": 2.0, "DD-r²SCAN": 2.56, "HISS": 2.56, "r²SCAN": 1.33}, "direct_multiphonon_cross_section_at_300_K_cm²": {"HSE06": 6.3e-16, "DD-r²SCAN": 1.7e-15, "HISS": 1.1e-15, "r²SCAN": 8.9e-17}, "its_range_among_the_hybrids_in_decades": 0.4, "in_HSE06": {"coupling_eV_per_u½Å": 0.016, "coupling_taken_at": "Be_Al–Ca_Al(+1)", "Sommerfeld_factor_at_300_K": 1.0, "coefficient_at_300_K_cm³_per_s": 5.8e-09, "cross_section_cm²": {"150 K": 8.5e-16, "450 K": 5.3e-16}, "its_activation_energy_near_300_K_eV": -0.01}}, "agreement_between_methods": {"the_level_lies": {"in the gap's lower half": "HSE06, DD-r²SCAN, HISS and r²SCAN"}, "the_lower_barrier_on_the_curves_is": {"the hole's": "HSE06, DD-r²SCAN, HISS and r²SCAN"}, "the_electron's_capture_is": {"inverted": "HSE06, DD-r²SCAN, HISS and r²SCAN"}, "the_hole's_capture_is": {"not inverted": "HSE06 and r²SCAN", "inverted": "DD-r²SCAN and HISS"}, "range_of_λ_among_the_hybrids_as_percent_of_its_mean": 18}, "atoms_in_HSE06": {"orbital_that_takes_the_carrier": "By Löwdin's projections at x = 0.5 and one k-point, which can make like atoms differ, it has 36% on N4 (mostly p) and 30% on N3 (mostly p), and 3% on the half of the atoms that is furthest from the defect.", "bonds_and_near_distances_that_change_most_Å_from_+1_to_0": ["N3–N4 1.400 → 1.614", "N4–Be1 1.933 → 1.723", "N3–Be1 1.862 → 1.749", "N1–Be1 1.645 → 1.732", "Al2–N3 2.018 → 1.940", "N2–Be1 1.655 → 1.731"], "columns": "atom | place at x = 0, in Å from the defect's middle | move to x = 1, in Å | moments at x = 0 and 1, in μB | Bader charges likewise", "nearest_atoms": ["Be1 | -0.53 -1.36 0.17 | -0.08 0.08 -0.05 | 0.05 0.00 | 1.70 1.70", "Ca1 | 0.53 1.36 -0.17 | 0.02 -0.02 0.02 | 0.02 0.00 | 1.46 1.46", "N1 | 0.77 -2.02 -0.60 | 0.01 0.00 0.01 | 0.02 0.00 | -2.49 -2.48", "N2 | -0.72 -1.16 1.80 | 0.00 0.01 0.04 | 0.03 0.00 | -2.48 -2.48", "N3 | -2.12 -1.19 -0.80 | -0.02 -0.21 0.06 | 0.32 0.00 | -1.32 -1.68", "N4 | -1.43 0.04 -0.82 | 0.09 -0.03 0.07 | 0.37 0.00 | -1.27 -1.63", "N5 | 2.50 0.53 -0.68 | 0.02 0.00 0.00 | 0.00 0.00 | -2.38 -2.39", "N6 | 0.79 3.51 -0.68 | 0.00 0.00 0.00 | 0.00 0.00 | -2.39 -2.40", "N7 | 0.78 1.53 2.07 | 0.01 0.00 0.02 | 0.00 0.00 | -2.40 -2.40", "Al1 | -2.30 -4.17 0.08 | 0.03 0.17 -0.04 | 0.01 0.00 | 2.43 2.44", "Al2 | -2.26 -1.97 -2.66 | -0.02 0.01 0.06 | 0.02 0.00 | 2.47 2.48", "N8 | -0.79 0.63 4.40 | 0.00 0.01 0.01 | 0.00 0.00 | -2.48 -2.49", "N9 | 2.37 0.64 4.39 | 0.00 0.00 0.01 | 0.00 0.00 | -2.48 -2.49"]}, "curves_in_HSE06": {"columns": "x | Q in u½Å | the cell's energy in eV above its own minimum, of Be_Al–Ca_Al(+1) | of Be_Al–Ca_Al(0). Brackets mark a point that the curve leaves out, as one charge's electrons are changing their state there or before it, and a dash one that wasn't obtained.", "points": ["-1.23 | -2.12 | 2.641 | 6.231", "-0.94 | -1.63 | 1.433 | 4.504", "-0.65 | -1.12 | 0.629 | 3.106", "-0.35 | -0.61 | 0.169 | 2.000", "0.00 | 0.00 | 0.000 | 1.058", "0.25 | 0.43 | 0.074 | 0.582", "0.50 | 0.87 | 0.275 | 0.254", "0.75 | 1.30 | 0.557 | 0.063", "1.00 | 1.73 | (0.658) | 0.000", "1.37 | 2.38 | (0.802) | 0.137", "1.78 | 3.08 | (1.270) | 0.602", "2.19 | 3.79 | (2.079) | 1.409", "2.60 | 4.51 | (3.281) | 2.606"]}, "host_crystal": {"primitive_cell_Å": ["3.1071 0.0000 0.0000", "-1.5536 2.6908 0.0000", "0.0000 0.0000 4.9789"], "supercell_matrix": [[-4, 0, 0], [1, -2, 2], [2, 5, 0]], "nearest_image_Å": 12.4, "means_over_directions_in_r²SCAN": {"optical_permittivity": 4.24, "static_permittivity": 8.23, "mean_longitudinal_optical_phonon_meV": 113}, "masses_of_one_band_and_valley_in_HSE06": {"electron": {"density_of_states": 0.3, "harmonic_mean": 0.3}, "hole": {"density_of_states": 1.6, "harmonic_mean": 0.64}}}, "notes_on_the_results": {"notes_with_values_in_HSE06_unless_they_name_another_method": ["The search for starts, in HSE06 or r²SCAN, met a state a little under its own lowest Be_Al–Ca_Al(+1), at this charge or another, in which the host had rearranged further or another defect had formed. That state wasn't taken as a start.", "This Be_Al–Ca_Al(0) lies 0.08 eV above the lowest that was found at that charge, and so is metastable. The level between the two charges' lowest states is at 0.66 eV from the valence band's edge.", "In HSE06, DD-r²SCAN and HISS the carrier changes its orbital on the defect between the minima. The curves keep to one orbital, so barriers beyond that change are less sure."]}, "run_times": ["HSE06 relaxation and search for lower electronic states in our DFT code, 4 runs (160 atoms): 20 to 35 s each on one H100.", "HSE06 in our DFT code: both charges' relaxations, the points of both curves, and the searches for lower electronic states (160 atoms): 145 s on one H100.", "HSE06 relaxation of the perfect supercell, and band edges in the primitive cell, in our DFT code (160 atoms): 16 s on one H200.", "HSE06 electron–phonon couplings with the band edges in our DFT code (160 atoms): 97 s on one H100.", "DD-r²SCAN in our DFT code: both charges' relaxations, the points of both curves, and the searches for lower electronic states (160 atoms): 199 s on one H100.", "DD-r²SCAN relaxation of the perfect supercell, and band edges in the primitive cell, in our DFT code (160 atoms): 17 s on one H200.", "HISS in our DFT code: both charges' relaxations, the points of both curves, and the searches for lower electronic states (160 atoms): 227 s on one H100.", "HISS relaxation of the perfect supercell, and band edges in the primitive cell, in our DFT code (160 atoms): 34 s on one H200.", "r²SCAN in our DFT code: both charges' relaxations, the points of both curves, and the searches for lower electronic states (160 atoms): 431 s on 32 vCPUs (Intel Xeon 6975P-C).", "r²SCAN relaxation of the perfect supercell, and band edges in the primitive cell, in our DFT code (160 atoms): 12 s on one H200."]}